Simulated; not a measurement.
{"material": "amorphous In₂₀Ge₁₄Se₅₀S₁₆", "nominal_atomic_percent": {"Ge": 14.0, "In": 20.0, "S": 16.0, "Se": 50.0}, "how_its_cells_were_made": "A learned potential (a NEP) cooled 6 melts of about 100 atoms (starting temperature 1200 K) at 0.7 K/ps, under 0.3 GPa, and another, PET-MAD, annealed them. VASP, in r²SCAN+rVV10 without spin, then relaxed each glass's atoms and volume at 0 K. The melts were cooled under a load, which was chosen to bring six trial glasses near their measured densities. So fast a quench leaves more disorder than a real glass has, and the composition may really crystallise or unmix.", "cell": "Number 1 of 6. One cell's values scatter about the glass's.", "atoms_in_the_cell": {"Ge": 14, "In": 20, "S": 16, "Se": 50}, "structure": {"method": "A learned potential's quench, last relaxed in r²SCAN+rVV10 by our DFT code.", "cubic_cell_side_angstrom": 14.149, "positions_angstrom": {"Ge": [[11.42, 11.57, 5.87], [4.75, 7.84, 11.99], [3.41, 10.56, 12.95], [2.95, 4.27, 6.55], [9.51, 5.76, 8.76], [6.18, 13.94, 7.05], [11.03, 9.64, 13.01], [14.08, 9.18, 5.33], [5.57, 4.63, 3.88], [11.15, 11.98, 10.36], [14.04, 3.89, 7.34], [11.59, 8.81, 9.71], [0.46, 5.21, 14.1], [1.85, 13.59, 11.76]], "In": [[10.8, 3.69, 0.34], [8.04, 6.45, 11.42], [9.64, 0.23, 7.6], [4.0, 1.8, 9.43], [9.73, 9.15, 3.59], [13.72, 2.49, 11.11], [5.18, 0.64, 12.81], [7.02, 13.04, 1.7], [8.66, 5.98, 2.29], [7.63, 2.48, 1.74], [9.49, 0.64, 13.37], [7.92, 11.51, 5.48], [4.21, 11.46, 5.19], [1.31, 8.1, 2.49], [6.95, 3.36, 6.86], [2.39, 13.24, 1.25], [3.34, 4.4, 11.81], [6.48, 8.24, 4.39], [12.01, 6.92, 1.57], [0.68, 12.73, 4.66]], "S": [[8.94, 9.28, 12.04], [2.0, 3.02, 10.26], [9.76, 11.8, 7.37], [0.06, 7.5, 0.38], [6.98, 5.89, 5.02], [11.94, 9.4, 5.98], [10.74, 6.91, 3.72], [4.24, 11.89, 0.34], [7.79, 7.14, 9.04], [7.34, 1.12, 8.45], [12.18, 8.18, 11.76], [7.55, 14.02, 5.29], [0.33, 10.43, 3.55], [8.36, 9.05, 5.79], [4.75, 4.14, 7.9], [6.42, 6.93, 13.12]], "Se": [[12.47, 1.9, 5.37], [9.74, 4.66, 10.83], [2.16, 11.75, 6.91], [1.52, 2.33, 6.55], [6.19, 11.28, 3.41], [10.28, 11.74, 3.79], [4.02, 13.45, 10.74], [11.48, 11.95, 12.68], [11.46, 9.62, 1.13], [7.48, 11.54, 13.81], [3.97, 8.78, 4.82], [12.84, 10.78, 9.17], [7.65, 8.46, 2.06], [1.38, 9.55, 7.2], [1.26, 11.35, 12.37], [0.0, 14.1, 10.48], [13.04, 13.84, 2.93], [10.68, 0.09, 9.99], [5.42, 0.92, 1.28], [4.93, 10.08, 11.18], [2.28, 1.0, 13.52], [2.94, 13.64, 3.78], [11.94, 1.65, 13.27], [12.6, 4.25, 5.4], [5.97, 11.6, 7.41], [13.71, 5.01, 11.96], [13.89, 13.13, 0.95], [7.58, 13.27, 12.24], [11.56, 7.0, 8.22], [3.99, 0.62, 7.06], [10.2, 1.26, 5.3], [0.16, 7.0, 4.5], [10.07, 6.2, 14.09], [5.53, 2.85, 11.36], [6.14, 4.85, 1.61], [3.28, 5.08, 4.33], [6.2, 2.45, 4.5], [8.32, 2.98, 13.38], [3.14, 8.32, 13.72], [1.39, 5.71, 7.69], [2.73, 4.68, 0.18], [3.78, 8.61, 2.27], [3.76, 6.53, 10.38], [9.25, 0.19, 1.83], [9.75, 3.62, 2.84], [9.39, 4.19, 7.01], [9.41, 10.06, 10.03], [13.21, 4.4, 1.7], [13.01, 13.14, 6.51], [12.44, 3.12, 8.87]]}}, "density": {"method": "The volume that VASP's r²SCAN+rVV10 gave after the learned potential's quench.", "known_error": "It was about 4% under the measured density in 32 chalcogenide glasses and films.", "g_per_cm3": 4.56}, "thermal_conductivity": {"method": "Calculated by the harmonic theory of Allen and Feldman, in r²SCAN+rVV10 without spin, by our plane-wave PAW DFT code. That relaxed the cell's atoms again at its volume, to 0.003 eV/Å, and found its force constants by perturbation theory, at 300 eV and Γ. They were interpolated to 4×4×4 wavevectors. The long-ranged forces of the Born charges are left out in this cell, where the filled and empty levels at that k-point, which may be a defect's, lie within 0.5 eV, and the levels there are smeared by 0.05 eV. A mode's diffusivity sums its couplings to the others by the heat flux, and we gave that sum's delta function a Gaussian's standard deviation of 0.45 meV, which is four spacings of the lower half of the modes. The modes have Bose–Einstein statistics, and the structure is frozen at every temperature. Anharmonicity, the long free paths of sound waves, any electrons' heat and a film's interfaces are left out.", "known_error": "It usually reads low, and it failed its check on changes. For about 35 chalcogenide glasses and films at room temperature, it gave a median of about 0.75 of the measured value, and 0.6 to 1.15 for eight in ten. Most bulk selenides read about 0.7, as did Ge₂Sb₂Te₅, the best-measured film, while one laboratory's films and two Te-rich glasses mostly read high. It followed the changes among bulk Ge–Ga–Se glasses, but among like tellurides it did worse than assuming none. Other temperatures are unchecked, and many such glasses soften or crystallise below 600 K.", "at_300_k_w_per_m_k": 0.157, "along_x_y_and_z_at_300_k_w_per_m_k": [0.169, 0.166, 0.136], "by_temperature_w_per_m_k": {"100 K": 0.14, "150 K": 0.15, "200 K": 0.154, "250 K": 0.156, "300 K": 0.157, "400 K": 0.159, "500 K": 0.159, "600 K": 0.159}}, "run_times": ["r²SCAN+rVV10 relaxation, perturbation theory and Allen–Feldman sums in our DFT code (100 atoms): 883 s on 16 vCPUs (AMD EPYC)."]}